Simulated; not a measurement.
{"material": "AlN with Ca on 4.17% of the cation sites and Ta on 2.08% of the cation sites, stress-free", "series": ["AlN with 2 X on cation sites and 1 Ta on cation sites, in a cell of 48 formula units, stress-free: the element X changes", "AlN with 2 Ca on cation sites and 1 X on cation sites, in a cell of 48 formula units, stress-free: the element X changes", "AlN with 2n Ca on cation sites and n Ta on cation sites, in a cell of 48 formula units, stress-free: the number n changes"], "method": "Plane-wave PAW DFT in our DFT code, with static nuclei, in a neutral periodic cell of 48 formula units, Al45Ca2TaN48. Structures were searched with the learned potential PET-MAD, which also proposed the steps, and relaxed on r²SCAN+rVV10's forces at the k-point (¼, ¼, ¼). Values in r²SCAN, PBEsol and LDA are each relaxed again in that functional, on its own lattice, and HSE06's are single points on the r²SCAN+rVV10 structures. Energies, gaps and charges are taken on four k-points that include Γ, after a search for lower electronic states, which also tries spin in the main method, and in the others if the gap is narrow. A gap is between the last filled and the first empty level there, a defect's included. The smooth cutoff is centred at 570 eV, or 510 eV in HSE06. The cell's size and c/a are free, and it keeps its hexagonal or cubic shape. The cations are in one fixed quasi-random arrangement. VASP 6.6.1 repeated the r²SCAN+rVV10 points at (¼, ¼, ¼) and 600 eV. Coordinations are Hoppe's effective ones, with their weighted bond lengths. The layered structure is the wurtzite's own cell, relaxed with each column's mean buckling held at zero, so it needn't be a minimum. Rock salt and zinc blende have a quasi-random arrangement of their own. Two cells' levels are lined up by the mean electrostatic potential at their N atoms. There is no vibrational, surface or interface energy.", "known_errors": ["The checks against measurements give mean differences, for r²SCAN+rVV10 unless another method is named. Our marks were set beforehand. A value's is in brackets, and changes between compositions or stresses have to be within 50% of their size, with 80% going the right way.", "The lattice constant a, against AlScN and GaScN films: 0.8% off on 13 values (mark 1%); the changes are 31% off; 9 of 9 go the right way. This met our marks.", "The ratio c/a, against AlScN, AlBN, GaScN and ZnMgO films: 0.9% off on 20 values (mark 1.5%); the changes are 33% off; 12 of 12 go the right way. This met our marks.", "The HSE06 gap, against AlScN, AlBN, AlYN and ZnMgO films: 12% off on 13 values (mark 10%); the changes are 39% off; 7 of 8 go the right way. This missed our marks.", "The dopant's share past which rock salt is lower than wurtzite, against where it first appears in films: 33% off on 4 values (mark 25%). This missed our marks. It's 49% against 35 to 40% in AlScN, 37% against 58% in ZnMgO, and 19% against 30% in AlCrN.", "Other dopants weren't checked, nor the effects of vacancies or strain.", "VASP's r²SCAN+rVV10 differs by 1% on 7 energies (of 339 meV per formula unit on average).", "In undoped crystals, on 33 energies (of 350 meV per formula unit on average), the differences from the RPA are 3% for r²SCAN+rVV10, 5% for r²SCAN, 9% for PBEsol, 6% for LDA and 4% for HSE06.", "A doped cell's stress-free phases are searched twice, the second time harder. So a lower form may remain.", "Another quasi-random arrangement of the dopants changed 36 energies between phases by 5% on average, and 27 meV per formula unit at most."], "energy_over_the_wurtzite_phase_meV_per_formula_unit": {"layered hexagonal (held flat)": {"r²SCAN+rVV10": 199.6, "r²SCAN": 209.9, "PBEsol": 162.9, "LDA": 158.5, "HSE06": 197.6, "r²SCAN+rVV10 in VASP": 195.1, "methods_agree_on_the_sign": "yes"}, "rock salt": {"r²SCAN+rVV10": 295.5, "r²SCAN": 337.8, "PBEsol": 201.5, "LDA": 186.9, "HSE06": 288.8, "r²SCAN+rVV10 in VASP": 285.9, "methods_agree_on_the_sign": "yes"}, "zinc blende": {"r²SCAN+rVV10": 68.2, "r²SCAN": 68.3, "PBEsol": 63.0, "LDA": 64.3, "HSE06": 72.1, "r²SCAN+rVV10 in VASP": 68.8, "methods_agree_on_the_sign": "yes"}}, "lowest_of_these": {"r²SCAN+rVV10": "wurtzite", "r²SCAN": "wurtzite", "PBEsol": "wurtzite", "LDA": "wurtzite", "HSE06": "wurtzite", "r²SCAN+rVV10 in VASP": "wurtzite"}, "changes": {"from": "AlN, stress-free", "the layered hexagonal (held flat) phase's energy over the wurtzite phase's, in meV per formula unit": {"r²SCAN+rVV10": -17.8, "r²SCAN": -17.5, "PBEsol": -21.8, "LDA": -22.7, "HSE06": -18.3, "methods_agree_on_the_sign": "yes"}, "the rock salt phase's energy over the wurtzite phase's, in meV per formula unit": {"r²SCAN+rVV10": -5.4, "r²SCAN": -4.4, "PBEsol": -7.2, "LDA": -7.1, "HSE06": -1.6, "methods_agree_on_the_sign": "too close to tell"}, "the zinc blende phase's energy over the wurtzite phase's, in meV per formula unit": {"r²SCAN+rVV10": 20.3, "r²SCAN": 20.0, "PBEsol": 18.5, "LDA": 19.2, "HSE06": 19.8, "methods_agree_on_the_sign": "yes"}, "the wurtzite phase's gap, in eV": {"r²SCAN+rVV10": -1.81, "r²SCAN": -1.81, "PBEsol": -1.42, "LDA": -1.76, "HSE06": -1.6, "methods_agree_on_the_sign": "yes"}, "the wurtzite phase's last filled and first empty levels, in eV": {"HSE06": [0.56, -1.04]}}, "phases": {"wurtzite": {"search": "PET-MAD relaxed 51 starts, of which 51 kept this phase, and r²SCAN+rVV10 refined 2.", "r²SCAN+rVV10": {"a_A": 3.14, "c_A": 5.006, "c_over_a": 1.594, "mean_u": 0.3829, "least_and_most_buckling_of_a_column_A": [0.39, 0.65], "volume_per_cation_site_A3": 21.37, "by_element": {"Al": {"coordination": 4.0, "bond_A": 1.894, "bader_charge_e": 2.5}, "Ca": {"coordination": 4.0, "bond_A": 2.221, "bader_charge_e": 1.42}, "Ta": {"coordination": 4.0, "bond_A": 1.942, "bader_charge_e": 2.53}, "N": {"coordination": 3.9, "bond_A": 1.898, "bader_charge_e": -2.45}}}, "r²SCAN": {"a_A": 3.144, "c_A": 5.013}, "PBEsol": {"a_A": 3.149, "c_A": 5.013}, "LDA": {"a_A": 3.124, "c_A": 4.972}, "gap_eV": {"r²SCAN+rVV10": 3.08, "r²SCAN": 3.09, "PBEsol": 2.69, "LDA": 2.66, "HSE06": 4.03}}, "layered hexagonal (held flat)": {"r²SCAN+rVV10": {"a_A": 3.326, "c_A": 4.184, "c_over_a": 1.258, "mean_u": 0.5, "least_and_most_buckling_of_a_column_A": [0.0, 0.0], "volume_per_cation_site_A3": 20.04, "by_element": {"Al": {"coordination": 4.6, "bond_A": 1.952, "bader_charge_e": 2.52}, "Ca": {"coordination": 5.0, "bond_A": 2.202, "bader_charge_e": 1.38}, "Ta": {"coordination": 4.8, "bond_A": 1.993, "bader_charge_e": 2.58}, "N": {"coordination": 4.6, "bond_A": 1.957, "bader_charge_e": -2.48}}}, "r²SCAN": {"a_A": 3.329, "c_A": 4.19}, "PBEsol": {"a_A": 3.337, "c_A": 4.187}, "LDA": {"a_A": 3.312, "c_A": 4.146}, "gap_eV": {"r²SCAN+rVV10": 2.49, "r²SCAN": 2.5, "PBEsol": 2.13, "LDA": 2.11, "HSE06": 3.34}, "last_filled_and_first_empty_levels'_shifts_from_the_wurtzite_phase_eV": {"HSE06": [0.71, 0.01]}}, "rock salt": {"search": "PET-MAD relaxed 51 starts, of which 51 kept this phase, and r²SCAN+rVV10 refined 2.", "r²SCAN+rVV10": {"a_A": 4.087, "volume_per_cation_site_A3": 17.07, "by_element": {"Al": {"coordination": 5.9, "bond_A": 2.03, "bader_charge_e": 2.54}, "Ta": {"coordination": 6.0, "bond_A": 2.063, "bader_charge_e": 2.68}, "Ca": {"coordination": 6.0, "bond_A": 2.216, "bader_charge_e": 1.36}, "N": {"coordination": 5.9, "bond_A": 2.035, "bader_charge_e": -2.49}}}, "r²SCAN": {"a_A": 4.092}, "PBEsol": {"a_A": 4.096}, "LDA": {"a_A": 4.061}, "gap_eV": {"r²SCAN+rVV10": 2.51, "r²SCAN": 2.53, "PBEsol": 2.09, "LDA": 2.06, "HSE06": 3.34}, "last_filled_and_first_empty_levels'_shifts_from_the_wurtzite_phase_eV": {"HSE06": [0.46, -0.23]}}, "zinc blende": {"search": "PET-MAD relaxed 51 starts, of which 51 kept this phase, and r²SCAN+rVV10 refined 2.", "r²SCAN+rVV10": {"a_A": 4.411, "volume_per_cation_site_A3": 21.46, "by_element": {"Al": {"coordination": 4.0, "bond_A": 1.895, "bader_charge_e": 2.49}, "Ta": {"coordination": 4.0, "bond_A": 1.94, "bader_charge_e": 2.5}, "Ca": {"coordination": 4.0, "bond_A": 2.208, "bader_charge_e": 1.4}, "N": {"coordination": 3.9, "bond_A": 1.899, "bader_charge_e": -2.44}}}, "r²SCAN": {"a_A": 4.416}, "PBEsol": {"a_A": 4.421}, "LDA": {"a_A": 4.386}, "gap_eV": {"r²SCAN+rVV10": 2.29, "r²SCAN": 2.32, "PBEsol": 1.79, "LDA": 1.8, "HSE06": 3.01}, "last_filled_and_first_empty_levels'_shifts_from_the_wurtzite_phase_eV": {"HSE06": [0.56, -0.46]}}}, "r²SCAN+rVV10_structure_of_the_wurtzite_phase": {"cell_A": [[9.421, 0.0, 0.0], [0.0, 10.878, 0.0], [0.0, 0.0, 10.011]], "fractional_positions": {"Al": "0.9993 0.0022 0.0006; 0.1656 0.2518 0.9983; 0.0015 0.1676 0.2502; 0.1644 0.4158 0.2509; 0.9997 0.9995 0.4998; 0.1667 0.2563 0.4988; 0.0006 0.1679 0.7485; 0.1641 0.4187 0.7490; 0.0002 0.4994 0.9988; 0.1654 0.7488 0.0000; 0.0059 0.6641 0.2531; 0.1628 0.9156 0.2483; 0.9977 0.4987 0.5032; 0.1619 0.7496 0.5011; 0.0006 0.6649 0.7491; 0.1624 0.9160 0.7578; 0.3322 0.0000 0.9957; 0.5015 0.2499 0.0051; 0.3306 0.1710 0.2456; 0.4948 0.4119 0.2522; 0.4994 0.2486 0.4954; 0.3326 0.1612 0.7555; 0.3327 0.4999 0.0050; 0.4972 0.7491 0.9926; 0.3263 0.6663 0.2526; 0.5017 0.9214 0.2480; 0.3272 0.5032 0.4980; 0.4988 0.7502 0.5038; 0.3269 0.6689 0.7481; 0.5007 0.9159 0.7565; 0.6684 0.0007 0.9995; 0.8332 0.2486 0.9979; 0.6684 0.1656 0.2503; 0.8402 0.4108 0.2515; 0.6700 0.9972 0.5003; 0.8334 0.2472 0.5004; 0.6654 0.1601 0.7470; 0.8364 0.4168 0.7497; 0.6679 0.4971 0.9980; 0.8374 0.7525 0.9928; 0.8364 0.9246 0.2531; 0.6736 0.4963 0.5026; 0.8399 0.7542 0.5046; 0.6717 0.6689 0.7500; 0.8362 0.9186 0.7502", "Ca": "0.3349 0.0044 0.5003; 0.4974 0.4130 0.7432", "Ta": "0.6677 0.6689 0.2467", "N": "0.9991 0.0030 0.1893; 0.1628 0.2525 0.1867; 0.0011 0.1670 0.4412; 0.1606 0.4212 0.4386; 0.0006 0.0019 0.6916; 0.1680 0.2505 0.6917; 0.0000 0.1673 0.9391; 0.1670 0.4183 0.9412; 0.9986 0.5008 0.1897; 0.1654 0.7479 0.1891; 0.9961 0.6629 0.4420; 0.1433 0.9044 0.4314; 0.9989 0.4989 0.6925; 0.1618 0.7536 0.6921; 0.9996 0.6656 0.9405; 0.1618 0.9146 0.9486; 0.3324 0.0001 0.1930; 0.5035 0.2478 0.1936; 0.3301 0.1952 0.4261; 0.5031 0.4216 0.4458; 0.3302 0.9936 0.7248; 0.4976 0.2189 0.6781; 0.3337 0.1697 0.9470; 0.5003 0.4176 0.9683; 0.3310 0.5011 0.1970; 0.4942 0.7492 0.1864; 0.3332 0.6706 0.4400; 0.5258 0.9020 0.4298; 0.3074 0.5139 0.6807; 0.5009 0.7486 0.6940; 0.3318 0.6662 0.9407; 0.5035 0.9149 0.9474; 0.6697 0.0001 0.1885; 0.8340 0.2488 0.1892; 0.6689 0.1640 0.4389; 0.8350 0.4129 0.4390; 0.6689 0.9937 0.6918; 0.8316 0.2494 0.6911; 0.6663 0.1662 0.9396; 0.8336 0.4157 0.9419; 0.6703 0.4976 0.1949; 0.8396 0.7540 0.1894; 0.6709 0.6652 0.4398; 0.8349 0.9169 0.4413; 0.6917 0.5132 0.6842; 0.8366 0.7536 0.6932; 0.6686 0.6666 0.9468; 0.8345 0.9176 0.9409"}}, "run_times": ["one phase's search with PET-MAD, and its r²SCAN+rVV10 relaxations in our DFT code, 6 runs (96 atoms): 80 to 151 s each on 8 vCPUs (AMD EPYC, Intel Xeon).", "one route's r²SCAN+rVV10 relaxations and elastic bands in our DFT code, with starts and steps from PET-MAD (96 atoms): 985 s on 8 vCPUs (Intel Xeon).", "r²SCAN+rVV10 single points in our DFT code, with a search for lower electronic states and Bader charges (96 atoms): 733 s on 8 vCPUs (AMD EPYC).", "the phases, bands and saddle relaxed again in r²SCAN, in our DFT code, with steps from PET-MAD (96 atoms): 323 s on 8 vCPUs (Intel Xeon).", "r²SCAN single points in our DFT code, with a search for lower electronic states (96 atoms): 220 s on 8 vCPUs (Intel Xeon).", "the phases, bands and saddle relaxed again in PBEsol, in our DFT code, with steps from PET-MAD (96 atoms): 559 s on 8 vCPUs (Intel Xeon).", "PBEsol single points in our DFT code, with a search for lower electronic states (96 atoms): 202 s on 8 vCPUs (Intel Xeon).", "the phases, bands and saddle relaxed again in LDA, in our DFT code, with steps from PET-MAD (96 atoms): 327 s on 8 vCPUs (Intel Xeon).", "LDA single points in our DFT code, with a search for lower electronic states (96 atoms): 77 s on 8 vCPUs (Intel Xeon).", "HSE06 single points in our DFT code, with a search for lower electronic states (96 atoms): 1,164 s on 16 vCPUs (Intel Xeon)."]}